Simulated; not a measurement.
{"material": "amorphous SiO₂/largely crystalline HfO₂ with an oxide layer of 75% Sc and 25% C", "family": "dipole layers between amorphous silica and largely crystalline hafnia", "design": {"dopant": "Sc", "codopant": "C", "share": 25}, "added_cations_1e14_per_cm2": {"C": 1.81, "Sc": 5.44}, "method": "Learned potentials made this structure. NEP89 quenched the two films, and PET-MAD relaxed them, and then, with every mass set to 25 u, melted the middle of the stack at 5000 K, held it at 3200 K for 4.5 ps, cooled it to 1400 K in 9 ps and then to 100 K, and relaxed it. r²SCAN at 500 eV (PAW, Γ point, dipole correction) then relaxed it for up to 12 steps, towards 0.12 eV/Å. Atoms tagged 0 stayed where the potentials put them, and those tagged 2 moved as one body. The undoped stacks' and crystalline oxides' values were calculated beforehand in the DFT code, with the same PAW files. A threshold shift is the vacuum step of a blank, which is the same stack with a layer of HfO₂, less this stack's. In trials with C alone, no chain of bonds joined the silica to the hafnia in 12 of 16 cells. The shift of such a cell is that of two separate faces with the oxide between them, and not of a bonded gate stack. About half of the carbon was free CO₂.", "check_against_measurements": "This method missed its check: for six elements, differences between mean shifts were 0.32 V off, where 0.25 was allowed and predicting no change gives 0.44. That supports a large change's direction, and not its size. The other quantities are unchecked. No measured shift was compared for C. Measured with Sc alone, in other stacks: −0.05 V for a whole film of its oxide, with fixed charge taken out (Adachi et al., ECS Transactions 11(4), 157, 2007).", "limits": "There is no silicon channel, gate metal or fixed charge, and the layer was put at the interface by hand. The potentials have no explicit long-range electrostatics. PET-MAD's energies favour large dipoles more than r²SCAN's do, so it probably exaggerates differences between layers. The slab's free faces can set its gap. The melt's height is fixed by an assumed volume for each oxide, which the added thickness mostly repeats.", "note": "This is one small glass. Its step scatters from glass to glass by 0.6 to 1.2 V, depending on the layer, so only the mean of many is a prediction. A state's shares are as the DFT code divides it among the atoms, and another division would give other shares.", "zero_of_the_shifts": "The blank only adds HfO₂ to HfO₂, which should shift nothing, yet its vacuum step lies 0.26 ± 0.05 V from that of the stack with no layer, for an unknown cause. So the zero of these shifts is unsure by about that much, and those from the blank were mostly more negative than the measured ones. This layer's mean shift is negative from the blank and positive from the stack with no layer, so the calculation doesn't show which way it moves a threshold.", "threshold_shift_of_all_cells_V": {"mean": -0.112, "standard_error": 0.085, "cells": 128, "mean_from_the_stack_with_no_layer": 0.152}, "r2SCAN": {"vacuum_step_hafnia_less_silica_eV": -0.459, "slab_gap_eV": 4.361, "highest_filled_state_shares": {"O": 0.95, "Si": 0.0, "Hf": 0.05, "Sc": 0.0, "C": 0.0}, "lowest_empty_state_shares": {"O": 0.41, "Si": 0.0, "Hf": 0.53, "Sc": 0.05, "C": 0.0}, "threshold_shift_V": -0.088, "largest_force_left_eV_per_angstrom": 0.037, "dopants": {"C": {"effective_coordination_number": 2.9, "oxygen_bond_angstrom": 1.277, "share_of_its_oxygens_on_Si": 0.17, "share_of_its_oxygens_on_Hf": 0.33}, "Sc": {"effective_coordination_number": 4.73, "oxygen_bond_angstrom": 2.065, "share_of_its_oxygens_on_Si": 0.37, "share_of_its_oxygens_on_Hf": 0.67}}, "Si_O_Si_bridges": 41, "oxygens_on_one_Si": 14, "O_O_bonds": 0}, "structure_from_the_learned_potentials": {"cell_angstrom": [10.5, 10.5, 29.0], "elements": "O O Si Si O O O O O Si O O O Si Si Si O O Si O Si O O Si O Si O Si O O O O O O O Si Si O Si O Si Si Si O O O Si Si O Si O O O O Si O O Si O O O O O O Si O O O O O Si O Hf O O O O Hf Hf Hf O O O O O Hf O Hf O Hf O O O O Hf Hf O O Hf O O O Hf Hf Hf O O O O Hf O O Hf O O Hf Hf O O O O O O O O Hf O Hf O O O O Hf O O O Hf Hf O Hf O O Hf O O O O Sc O Sc O C O O Sc O O Sc Sc O O C O Sc O", "tags": "010111000101001111101011001110110110000000100001010000011011101101010011221212221111212121112222121211121222112221121122122111121112122122211212111111111111111111111", "positions_angstrom": [[4.548, 9.423, 6.242], [9.825, 3.407, 9.364], [1.286, 8.733, 8.851], [0.641, 2.51, 9.721], [8.09, 2.564, 13.736], [3.324, 0.676, 10.478], [8.358, 1.677, 8.412], [8.595, 7.397, 7.705], [8.01, 4.345, 7.517], [4.558, 6.368, 10.208], [7.079, 8.586, 5.752], [0.807, 1.47, 10.966], [4.397, 6.359, 8.629], [4.321, 5.8, 7.132], [6.049, 6.955, 11.892], [1.877, 0.208, 11.128], [8.887, 8.742, 10.067], [0.562, 5.318, 11.848], [9.598, 6.069, 11.773], [0.946, 1.65, 8.394], [9.352, 7.405, 9.189], [2.76, 8.645, 8.163], [5.861, 1.33, 9.642], [2.887, 4.065, 10.999], [8.089, 6.135, 5.526], [7.242, 4.876, 6.172], [7.285, 7.921, 11.983], [4.287, 1.753, 9.756], [1.978, 10.096, 12.585], [6.336, 0.711, 5.27], [4.734, 7.706, 11.157], [3.265, 5.588, 10.768], [6.229, 2.314, 7.309], [5.984, 5.749, 10.755], [2.559, 3.977, 12.652], [0.662, 1.818, 6.783], [0.393, 9.435, 6.176], [3.767, 2.085, 8.244], [6.037, 2.273, 5.712], [2.039, 2.406, 6.207], [8.977, 3.139, 7.981], [6.831, 1.205, 8.31], [3.05, 0.089, 15.193], [0.237, 0.528, 5.877], [6.647, 10.227, 7.689], [4.456, 2.57, 5.571], [3.451, 2.866, 6.826], [8.698, 8.701, 11.721], [1.895, 8.942, 5.734], [1.392, 5.098, 13.218], [9.952, 2.892, 6.698], [6.951, 3.549, 5.2], [3.434, 4.455, 7.108], [9.718, 8.455, 5.583], [8.378, 7.651, 6.118], [4.165, 3.038, 10.843], [1.789, 3.621, 9.952], [3.227, 8.516, 6.589], [8.616, 10.015, 12.639], [0.326, 8.049, 15.093], [1.464, 10.423, 15.242], [3.613, 6.975, 6.262], [8.684, 5.372, 12.863], [7.413, 5.025, 18.252], [6.135, 9.835, 6.191], [9.045, 6.157, 10.216], [0.512, 7.299, 9.027], [9.886, 7.661, 12.199], [0.296, 9.447, 7.789], [5.799, 5.492, 6.566], [8.204, 3.609, 17.948], [1.337, 9.49, 10.227], [1.521, 0.153, 22.27], [5.356, 8.908, 21.791], [9.326, 6.987, 19.366], [0.153, 0.157, 23.743], [1.329, 7.12, 20.077], [9.358, 1.903, 23.37], [1.521, 7.154, 22.269], [9.358, 8.902, 23.373], [0.485, 4.629, 14.506], [0.983, 5.644, 17.871], [6.688, 1.29, 15.938], [8.922, 8.895, 17.747], [5.401, 7.156, 23.749], [0.839, 6.244, 15.844], [8.213, 0.153, 23.799], [2.651, 6.926, 18.41], [2.633, 1.903, 21.987], [0.131, 5.352, 19.651], [3.705, 0.252, 16.712], [1.563, 1.597, 18.143], [0.154, 7.156, 23.744], [8.213, 3.654, 23.797], [4.106, 8.902, 23.374], [6.77, 7.154, 22.275], [3.781, 8.618, 18.632], [0.106, 5.409, 21.786], [2.692, 0.014, 18.606], [7.881, 1.904, 21.987], [6.347, 3.65, 12.798], [6.779, 0.099, 20.157], [8.104, 6.921, 17.695], [1.521, 3.654, 22.27], [5.602, 8.989, 19.502], [8.212, 7.153, 23.8], [5.402, 0.155, 23.748], [7.882, 5.404, 21.986], [9.286, 6.189, 16.23], [5.704, 1.829, 19.67], [7.884, 8.903, 21.987], [5.402, 3.655, 23.749], [4.105, 5.403, 23.375], [2.534, 7.076, 16.462], [1.247, 3.701, 20.181], [4.106, 1.902, 23.376], [7.642, 0.249, 14.3], [6.267, 7.637, 17.676], [0.107, 8.908, 21.787], [5.355, 5.408, 21.792], [1.126, 9.055, 18.061], [0.153, 3.655, 23.742], [2.961, 3.654, 23.797], [3.997, 5.682, 18.921], [3.694, 1.413, 14.526], [7.895, 0.356, 17.553], [6.364, 3.629, 20.253], [6.77, 0.152, 22.276], [4.218, 0.348, 19.782], [9.461, 0.422, 19.058], [6.502, 7.263, 20.173], [2.961, 0.153, 23.798], [4.922, 2.052, 16.279], [0.106, 1.908, 21.785], [2.634, 8.904, 21.983], [9.009, 0.231, 15.819], [9.357, 5.403, 23.372], [6.77, 3.654, 22.275], [5.355, 1.909, 21.791], [0.304, 1.944, 19.579], [1.268, 0.056, 20.174], [2.96, 7.153, 23.797], [10.258, 8.971, 19.522], [2.633, 5.404, 21.985], [6.925, 5.702, 15.08], [5.654, 6.275, 13.313], [4.819, 3.611, 15.104], [5.237, 8.69, 16.2], [4.692, 2.555, 18.132], [5.746, 5.436, 19.647], [6.109, 10.068, 17.793], [6.932, 2.621, 13.203], [6.626, 9.248, 14.94], [3.632, 9.163, 14.692], [8.667, 4.613, 14.728], [7.437, 2.2, 18.375], [5.06, 6.847, 15.344], [4.44, 2.942, 13.39], [1.878, 8.538, 13.824], [8.614, 3.497, 16.419], [9.512, 3.62, 18.984], [5.907, 6.282, 14.633], [6.221, 1.498, 13.198], [0.048, 9.54, 16.311], [2.024, 6.454, 13.811]]}, "structure_after_r2SCAN": {"cell_angstrom": [10.5, 10.5, 29.0], "elements": "O O Si Si O O O O O Si O O O Si Si Si O O Si O Si O O Si O Si O Si O O O O O O O Si Si O Si O Si Si Si O O O Si Si O Si O O O O Si O O Si O O O O O O Si O O O O O Si O Hf O O O O Hf Hf Hf O O O O O Hf O Hf O Hf O O O O Hf Hf O O Hf O O O Hf Hf Hf O O O O Hf O O Hf O O Hf Hf O O O O O O O O Hf O Hf O O O O Hf O O O Hf Hf O Hf O O Hf O O O O Sc O Sc O C O O Sc O O Sc Sc O O C O Sc O", "tags": "010111000101001111101011001110110110000000100001010000011011101101010011221212221111212121112222121211121222112221121122122111121112122122211212111111111111111111111", "positions_angstrom": [[4.548, 9.423, 6.242], [9.828, 3.394, 9.368], [1.286, 8.733, 8.851], [0.658, 2.515, 9.719], [8.327, 2.762, 13.466], [3.366, 0.672, 10.457], [8.358, 1.677, 8.412], [8.595, 7.397, 7.705], [8.01, 4.345, 7.517], [4.612, 6.432, 10.196], [7.079, 8.586, 5.752], [0.888, 1.503, 10.978], [4.397, 6.359, 8.629], [4.321, 5.8, 7.132], [6.14, 7.088, 11.822], [1.931, 0.205, 11.129], [8.903, 8.805, 9.944], [0.613, 5.408, 11.713], [9.648, 6.16, 11.665], [0.946, 1.65, 8.394], [9.358, 7.43, 9.152], [2.76, 8.645, 8.163], [5.878, 1.323, 9.64], [2.907, 4.088, 10.905], [8.089, 6.135, 5.526], [7.242, 4.876, 6.172], [7.306, 8.141, 11.902], [4.31, 1.744, 9.734], [2.121, 10.07, 12.561], [6.336, 0.711, 5.27], [4.742, 7.764, 11.158], [3.355, 5.599, 10.752], [6.229, 2.314, 7.309], [6.093, 5.903, 10.662], [2.587, 4.002, 12.539], [0.662, 1.818, 6.783], [0.393, 9.435, 6.176], [3.767, 2.085, 8.244], [6.037, 2.273, 5.712], [2.039, 2.406, 6.207], [8.977, 3.139, 7.981], [6.831, 1.205, 8.31], [3.415, 0.363, 14.957], [0.237, 0.528, 5.877], [6.647, 10.227, 7.689], [4.456, 2.57, 5.571], [3.451, 2.866, 6.826], [8.768, 8.818, 11.594], [1.895, 8.942, 5.734], [1.479, 5.176, 13.055], [9.952, 2.892, 6.698], [6.951, 3.549, 5.2], [3.434, 4.455, 7.108], [9.718, 8.455, 5.583], [8.378, 7.651, 6.118], [4.199, 3.075, 10.754], [1.807, 3.652, 9.864], [3.227, 8.516, 6.589], [8.808, 10.196, 12.402], [0.521, 8.238, 14.832], [1.874, 10.532, 15.168], [3.613, 6.975, 6.262], [8.734, 5.507, 12.767], [7.73, 5.257, 18.024], [6.135, 9.835, 6.191], [9.026, 6.181, 10.142], [0.512, 7.299, 9.027], [9.91, 7.742, 12.051], [0.296, 9.447, 7.789], [5.799, 5.492, 6.566], [8.53, 3.842, 17.766], [1.34, 9.526, 10.206], [1.894, 0.386, 21.968], [5.728, 9.141, 21.488], [9.713, 7.232, 19.117], [0.525, 0.39, 23.44], [1.742, 7.34, 19.765], [9.731, 2.136, 23.068], [1.893, 7.386, 21.966], [9.731, 9.135, 23.07], [0.565, 4.768, 14.347], [1.355, 5.872, 17.558], [7.0, 1.565, 15.702], [9.228, 9.143, 17.51], [5.774, 7.389, 23.446], [1.014, 6.424, 15.6], [8.585, 0.386, 23.496], [2.951, 7.248, 18.012], [3.006, 2.136, 21.684], [0.533, 5.602, 19.374], [4.108, 0.568, 16.455], [1.918, 1.857, 17.847], [0.526, 7.389, 23.441], [8.585, 3.887, 23.495], [4.478, 9.135, 23.072], [7.142, 7.387, 21.973], [4.137, 8.901, 18.208], [0.478, 5.642, 21.483], [3.021, 0.253, 18.301], [8.254, 2.137, 21.684], [6.608, 3.756, 12.363], [7.126, 0.314, 19.866], [8.383, 7.179, 17.532], [1.893, 3.887, 21.967], [5.931, 9.223, 19.212], [8.585, 7.386, 23.497], [5.774, 0.388, 23.445], [8.254, 5.638, 21.683], [9.519, 6.408, 16.056], [6.042, 2.054, 19.384], [8.256, 9.136, 21.684], [5.774, 3.888, 23.447], [4.478, 5.636, 23.073], [2.692, 7.482, 16.039], [1.63, 3.943, 19.874], [4.478, 2.135, 23.073], [7.968, 0.502, 14.078], [6.585, 7.946, 17.446], [0.479, 9.141, 21.484], [5.728, 5.641, 21.489], [1.451, 9.266, 17.814], [0.525, 3.888, 23.439], [3.333, 3.887, 23.495], [4.313, 6.036, 18.559], [3.915, 1.725, 14.27], [8.238, 0.611, 17.292], [6.693, 3.862, 19.964], [7.143, 0.386, 21.973], [4.543, 0.576, 19.485], [9.829, 0.672, 18.768], [6.874, 7.474, 19.854], [3.333, 0.386, 23.495], [5.249, 2.357, 16.019], [0.478, 2.141, 21.482], [3.007, 9.137, 21.68], [9.363, 0.509, 15.567], [9.73, 5.636, 23.069], [7.142, 3.887, 21.973], [5.727, 2.142, 21.489], [0.671, 2.197, 19.288], [1.628, 0.307, 19.878], [3.332, 7.386, 23.494], [10.595, 9.229, 19.27], [3.006, 5.637, 21.682], [7.116, 5.94, 15.052], [5.871, 6.307, 13.221], [5.177, 3.883, 14.798], [5.592, 9.041, 15.998], [5.076, 2.886, 17.861], [6.027, 5.656, 19.357], [6.438, 10.367, 17.548], [7.179, 2.778, 12.894], [7.052, 9.485, 14.793], [4.108, 9.497, 14.45], [8.827, 4.798, 14.605], [7.799, 2.42, 18.187], [5.274, 7.165, 15.155], [4.718, 3.182, 13.117], [2.345, 8.579, 13.898], [8.927, 3.66, 16.241], [9.858, 3.891, 18.757], [6.112, 6.487, 14.539], [6.457, 1.663, 12.985], [0.323, 9.725, 16.061], [2.197, 6.498, 13.622]]}, "run_times": ["melt and quench of 2 cells with the learned potential PET-MAD, 64 runs (165 atoms): 2,082 to 5,912 s each on 4 vCPUs (AMD EPYC, Intel Xeon).", "r²SCAN relaxation, 128 runs (165 atoms): 123 to 1,053 s each on 16 vCPUs (AMD EPYC, Intel Xeon).", "HSE06 single point, 4 runs (165 atoms): 531 to 640 s each on 16 vCPUs (AMD EPYC, Intel Xeon)."]}